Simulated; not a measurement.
{"formula": "CaMgSnCl6", "space_group": "P-31c", "property": "relaxed structure and formation energy", "method": {"name": "r²SCAN+rVV10", "program": "dft"}, "notes": ["A learned potential took the relaxation's first steps, and DFT finished it. No distortion of lower symmetry was looked for, except any that an order of spins or orbitals brings, so the crystal may be unstable against one.", "The values with spin–orbit coupling rest on a further run, with no atom moved. All the others leave it out.", "The hull is built from a list of measured and predicted phases of these elements, in the same method. Most of those were relaxed by a learned potential and then loosely by DFT, which in a few left the potential's cell as it was.", "Through its 6 Cl, Ca shares edges with 3 Mg, and corners with 6 Sn. Through its 6 Cl, Mg shares edges with 3 Ca, and corners with 6 Sn. Through its 6 Cl, Sn shares corners with 6 Ca and 6 Mg.", "The formation energy is relative to fcc Ca, hcp Mg, grey Sn and Cl₂ molecules.", "Our list of phases has no other structure of this formula, so none was compared.", "The gap of a halide in r²SCAN+rVV10 is typically 25 to 35% too narrow, by our tests.", "With spin–orbit coupling a gap in r²SCAN+rVV10 is usually too narrow, so it needn't be nearer the real one than the gap without."], "values": {"formation_energy_eV_per_atom": -2.046, "energy_above_hull_meV_per_atom": 39, "cohesive_energy_eV_per_atom": 3.75, "band_gap_eV": 3.87, "gap_is_direct": true, "least_direct_gap_eV": 3.87, "density_g_per_cm3": 2.8, "volume_Å3_per_atom": 26.11, "magnetic_order": "none", "formation_energy_with_spin_orbit_eV_per_atom": -2.042, "band_gap_with_spin_orbit_eV": 3.65, "least_direct_gap_with_spin_orbit_eV": 3.67, "dimensions_of_bonding": 3, "is_polar": false, "nearest_neighbours_Å": {"Mg–Cl": 2.51, "Ca–Cl": 2.71, "Sn–Cl": 2.85}, "neighbours": {"Ca": "6 Cl at 2.71 Å [CaCl₆ octahedron, angles 80 to 94°]", "Mg": "6 Cl at 2.51 Å [MgCl₆ octahedron]", "Sn": "6 Cl at 2.85 Å [SnCl₆ octahedron]", "Cl": "1 Mg at 2.51 Å, 1 Ca at 2.71 Å and 1 Sn at 2.85 Å"}, "shortest_distances_of_other_pairs_Å": {"Ca–Mg": 3.88}, "lowest_mixture_of_other_formulas": [{"formula": "MgCl2", "space_group": "R-3m", "share_of_atoms": 0.333, "formation_energy_eV_per_atom": -2.229, "structure_is_from": "the Materials Project"}, {"formula": "SnCl2", "space_group": "Pnma", "share_of_atoms": 0.333, "formation_energy_eV_per_atom": -1.218, "structure_is_from": "the Materials Project"}, {"formula": "CaCl2", "space_group": "Pbca", "share_of_atoms": 0.333, "formation_energy_eV_per_atom": -2.808, "structure_is_by_analogy": true}], "energy_above_that_mixture_meV_per_atom": 39}, "structure": {"cell": {"a": 6.72, "c": 12.015}, "sites": [["Ca", "2c", "1/3", "2/3", 0.25], ["Mg", "2d", "2/3", "1/3", 0.25], ["Sn", "2b", 0, 0, 0], ["Cl", "12i", 0.0239, 0.3659, 0.6299]], "relaxed_in": "r²SCAN+rVV10", "before_relaxation": {"source": "a calculated one from the Alexandria database", "space_group": "P-31c", "cell": {"a": 6.801, "c": 12.292}, "sites": [["Ca", "2c", "1/3", "2/3", 0.25], ["Mg", "2d", "2/3", "1/3", 0.25], ["Sn", "2b", 0, 0, 0], ["Cl", "12i", 0.0237, 0.364, 0.6319]]}}, "notes_on_the_results": {"notes": ["The CaCl₂ in the mixture lies 10 meV per atom below a measured form, which is in space group Pnnm (COD 1011280).", "No moments survive from a start with parallel spins.", "The band gap is direct, at Γ. The conduction bands are as low at M, to within 0.01 eV."], "on_the_method": {"known_error": "On compounds with a large volume per atom in our tests, it missed measured formation enthalpies by 0.06 eV per atom and volumes by 1.7% on average. Its competing phases and elements may have used any of our builds. Put on one zero, their energies agreed within 0.13 meV per atom in nine of ten, but about one magnetic run in fifty ended in another state."}}, "run_times": {"relaxation_and_ground_state": ["The learned potential PET-MAD, first guess at the structure, which DFT may not use (18 atoms): 20 s on 4 vCPUs (Intel Xeon).", "r²SCAN+rVV10 single point, 2 runs (18 atoms): 24 s (18 k-points) and 30 s (32 k-points, spin-polarised) on 4 vCPUs (Intel Xeon).", "r²SCAN+rVV10 single point (18 atoms, 108 k-points): 13 s on 16 vCPUs (Intel Xeon).", "r²SCAN+rVV10 relaxation (18 atoms, 32 k-points, 7 steps): 16 s on 16 vCPUs (Intel Xeon).", "r²SCAN+rVV10 single point with band energies, 2 runs (18 atoms, 32 k-points): 8 s (bands at 15 k-points) and 9 s (bands at 24 k-points) on 16 vCPUs (Intel Xeon).", "r²SCAN+rVV10+SOC single point with band energies, 2 runs (18 atoms, 18 k-points): 13 s (bands at 8 k-points) and 18 s (with a search for the band edges over many further k-points) on 16 vCPUs (Intel Xeon).", "Together these used 25 vCPU-minutes."]}}